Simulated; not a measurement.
{"defect": "interstitial Si", "place": "3.9 Å into the amorphous SiO₂ from interface 2, the C face, (000-1), of 4H-SiC under SiO₂", "stack": "SiO₂ on the polar faces of 4H-SiC", "series": ["interstitial Si in a stack of SiO₂ on the polar faces of 4H-SiC, by its depth at interface 2, the C face, (000-1), of 4H-SiC under SiO₂"], "model": "The clean cell has 282 atoms and is 11.1 × 11.1 Å in the plane. It repeats 15 Å of 4H-SiC and 11 Å of amorphous SiO₂, with no vacuum. In the plane the 4H-SiC has r²SCAN's lattice constant (a = 3.078 Å). The film is one small, fully bonded network of about 2.2 g/cm³, which stands in for the glass. Interface 1 has 11 Si–O bonds to the film, with one C adatom on three Si. Interface 2 has eight C–Si and three C–O bonds to the film. The cell is one of 48 networks that were annealed by switching bonds under a model of springs, with eight H atoms on chosen sorts of site. The learned potential PET-MAD relaxed the lowest, and r²SCAN chose among eight for a low energy, a clean gap, a small field in the channel and a usual density. The cell was aged until 47 anneals and pushes with PET-MAD proposed nothing that r²SCAN put 0.01 eV lower. r²SCAN then relaxed its atoms and its period. A real interface has many local structures, and this is only one.", "method": "Plane-wave PAW DFT in our DFT code, with waves that fade out about a cutoff of 510 eV and end at 561, the one k-point (¼, ¼, ¼) and 0.01 eV of Gaussian smearing. The meta-GGA r²SCAN and the screened hybrid HSE06 each relaxed all the atoms, at a fixed lattice. The learned potential PET-MAD, which knows no charge, relaxed 78 starts near this site and proposed 27 forms. Rough neutral single points, and then the relaxed states' orbitals, suggested which charges could be stable with the Fermi level between about -1.6 and 4.7 eV on HSE06's scale below. No charge past ±4 was tried, nor past ±2 in a cell that differs from the clean one only by an O atom or an added H. r²SCAN relaxed the likeliest forms, and some that were built by rule, with the charge +4, +3, +2, +1, 0, −1 or −2. In each charge that it held, it also relaxed any new form among the lowest two that another learned potential found from those forms and 32 or more distortions. That search had two rounds, whose starts and forms are counted together, repeats included. The second had more and other distortions, and handed up to twice as many forms to r²SCAN. HSE06 relaxed the lowest of them and further starts, with the charge +4, +3, +2, +1, 0, −1 or −2. Each charge's lowest state was then solved again, in every functional, with a free spin and a search for lower electronic states. A charge counts only if it stays at the defect. Its periodic images are removed by this study's own solution of Komsa and Pasquarello's model, with a Gaussian charge and a fitted dipole between layers of calculated permittivity, lined up at the far atoms. As a check, HSE06 relaxed each state again in a cell of twice the area, without that search. A layer's band edges are calculated apart, in the same functional on a k-mesh, and lined up by the potential at its inner atoms. They are the bulk material's, and lack a thin layer's confinement, though a monolayer's are those of the lone sheet. A crystal's have r²SCAN's shift from spin–orbit coupling, which nothing else has, and a glass's lie in the tails of its bands. No energy has vibrations or temperature.", "known_errors": "Against 10 measured levels of dangling bonds at Si and SiC under SiO₂, HSE06 was 0.58 eV off on average (28% of the gap). That failed our check, as it did no better between like cases than predicting no change. On Si its +1/0 levels were on average 0.31 eV too low (28%), and its 0/−1 levels 0.13 eV too high (12%). On the hollow site, which was tried afterwards, its +1/0 level was 0.43 eV too low (13%), and its 0/−1 level 0.92 eV too high (28%). Against 46 measured levels of main-group defects in bulk crystals, placed in the middle of such stacks' channels, HSE06 gave a value for 43, and was 0.13 eV off on average (7% of the gap). That missed our marks, but beat predicting no change between like cases. Against 24 measured levels of transition metals placed likewise, HSE06 was 0.18 eV off on average (13% of the gap). That passed our check. Against 9 measured levels in insulators, which are less surely assigned, HSE06 gave a value for 7, and was 0.54 eV off on average (8% of the insulator's calculated gap), mostly too low. That missed our marks, but beat predicting no change between like cases. Against 36 measured valence offsets at insulators, HSE06 was 0.73 eV off on average (36% of their size), mostly too low. That missed our marks, but beat predicting no change between like cases. HSE06's isotropic hyperfine couplings were a median of 22% from 9 measured ones. That missed our marks, but beat predicting no change between like cases. This stack's HSE06 barrier for holes from 4H-SiC into amorphous SiO₂, at its (0001) face, is 0.64 eV (23%) under the median of 4 laboratories' measurements, which span 1.1 eV. This stack's HSE06 barrier for electrons from the valence edge of 4H-SiC into amorphous SiO₂, at its (0001) face, is 0.72 eV (12%) under one laboratory's measurement. A 4×4 k-mesh moved r²SCAN's formation energies of seven defects by up to 0.03 eV (about 1%) in a stack on Si that is 12 Å wide, and a Si vacancy's by 0.18 eV (about 5%) in one of 11 Å. The search for forms had one round unless the method says two, and it can miss a lower one, above all in a glass. After one round, a harder search put some charge over 0.1 eV lower in r²SCAN in 18 of 70 random defects, by 0.55 eV on average (19% of those formation energies) and up to 1.3. After two, a third round did so in 8 of 50 others, by 0.47 eV on average (23% of those formation energies) and up to 1.0. A state with fewer than two unpaired electrons had our DFT code's light search for lower electronic states, and its standard one lowered none of 180 such states. In 139 defects, VASP's r²SCAN levels on the same structures differed by 0.02 eV on average (0.8% of the first layer's HSE06 gap).", "notes": ["In HSE06 these atoms have left their sites in the clean stack, by up to 2.1 Å: in charge +2, +1 and 0, O252; in charge −1 and −2, O273. The energies and levels of such a charge include that rearrangement.", "In charge +4 the atoms ended in different forms in HSE06 and r²SCAN, so part of their difference is one of structure.", "In HSE06's charge −2 the added atom has pushed one of the stack's own over 2 Å away. The place given is the added atom's, and the trap may lie several Å from it.", "The defect may have further levels in its own layer's wider gap, since a charge whose orbital lies in the bands of 4H-SiC can't be kept on it here.", "In charge +4 it lies 1.4 Å into the amorphous SiO₂ from interface 2, the C face, (000-1), of 4H-SiC under SiO₂.", "In charge +3 it lies 2.1 Å into the amorphous SiO₂ from interface 2, the C face, (000-1), of 4H-SiC under SiO₂.", "In charge +2 it lies 2.7 Å into the amorphous SiO₂ from interface 2, the C face, (000-1), of 4H-SiC under SiO₂.", "In charge −1 it lies 0.8 Å into the amorphous SiO₂ from interface 2, the C face, (000-1), of 4H-SiC under SiO₂.", "In charge −2 it lies 1.1 Å into the amorphous SiO₂ from interface 2, the C face, (000-1), of 4H-SiC under SiO₂.", "At a level outside the gap of 4H-SiC, one of the two charges would in time give its carrier to those bands. It stays at the defect here, since this thin cell's gap is wider or its own atoms hold it."], "conventions": "Edges, levels and orbitals count from each functional's own valence edge of 4H-SiC, where that layer comes nearest to the defect. A formation energy has the Fermi level there, and exchanges atoms with Si. A solid element has its r²SCAN structure, a dense k-mesh, and no spin unless it's Cr, Mn, Fe, Co or Ni. Atoms keep their numbers in the clean stack. The near atoms' places count from the defect's centre, with z across the layers. Each is at its periodic image nearest that, so a bond may cross the cell's edge. An IAO charge is an atom's charge in our DFT code's intrinsic atomic orbitals. A distortion includes any shift of whole layers against each other, which so small a cell can exaggerate.", "band_edges_eV": {"HSE06": {"4H-SiC": {"valence": 0.0, "conduction": 3.13}, "amorphous SiO₂": {"valence": -2.21, "conduction": 5.27}}, "HISS": {"4H-SiC": {"valence": 0.0, "conduction": 3.67}, "amorphous SiO₂": {"valence": -2.54, "conduction": 6.0}}, "TASK": {"4H-SiC": {"valence": 0.0, "conduction": 2.96}, "amorphous SiO₂": {"valence": -1.98, "conduction": 6.52}}, "r²SCAN": {"4H-SiC": {"valence": 0.0, "conduction": 2.6}, "amorphous SiO₂": {"valence": -1.78, "conduction": 4.58}}, "G₀W₀ from HSE06, in the bulk crystal, on HSE06's scale, with no like correction to the defect's levels": {"known_error": "G₀W₀'s edges aren't shown to be better than the hybrids'.", "4H-SiC": {"valence": -0.68, "conduction": 3.01}}}, "lowest held charges as the Fermi level rises through the gap of 4H-SiC": {"HSE06": ["+2", "+1", "0"], "HISS": ["+2", "+1", "0"], "TASK": ["+2", "+1", "0"], "r²SCAN": ["+2", "+1", "0"]}, "charge_transition_levels": [{"charges": "+4/+3", "eV": {"HSE06": -0.24, "HISS": -0.1, "TASK": -0.58, "r²SCAN": -0.75}, "against 4H-SiC": {"under the valence edge": ["HSE06", "HISS", "TASK", "r²SCAN"]}, "in_HSE06": {"both_charges_can_be_the_lowest": false, "mass_weighted_distortion_angstrom_root_u": 7.4, "note": "The two charges differ in their bonds, so the distortion and any relaxation energy include that rebonding, which may have a barrier.", "from the edges of 4H-SiC, eV": {"over_valence": -0.24, "under_conduction": 3.38}, "from the edges of amorphous SiO₂, eV": {"over_valence": 1.97, "under_conduction": 5.51}, "eV in a cell of twice the area": -0.07}}, {"charges": "+4/+2", "eV": {"HSE06": -1.19, "HISS": -1.1, "TASK": -1.53, "r²SCAN": -1.58}, "against 4H-SiC": {"under the valence edge": ["HSE06", "HISS", "TASK", "r²SCAN"]}, "in_HSE06": {"both_charges_can_be_the_lowest": true, "mass_weighted_distortion_angstrom_root_u": 13.4, "note": "The two charges differ in their bonds, so the distortion and any relaxation energy include that rebonding, which may have a barrier.", "from the edges of 4H-SiC, eV": {"over_valence": -1.19, "under_conduction": 4.32}, "from the edges of amorphous SiO₂, eV": {"over_valence": 1.02, "under_conduction": 6.45}, "eV in a cell of twice the area": -1.06}}, {"charges": "+3/+2", "eV": {"HSE06": -2.13, "HISS": -2.1, "TASK": -2.49, "r²SCAN": -2.41}, "against 4H-SiC": {"under the valence edge": ["HSE06", "HISS", "TASK", "r²SCAN"]}, "in_HSE06": {"both_charges_can_be_the_lowest": false, "mass_weighted_distortion_angstrom_root_u": 11.9, "note": "The two charges differ in their bonds, so the distortion and any relaxation energy include that rebonding, which may have a barrier.", "from the edges of 4H-SiC, eV": {"over_valence": -2.13, "under_conduction": 5.27}, "from the edges of amorphous SiO₂, eV": {"over_valence": 0.07, "under_conduction": 7.4}, "at the fixed atoms of charge +3": {"vertical_level_eV": 1.54, "relaxation_energy_eV": 3.67}, "eV in a cell of twice the area": -2.06}}, {"charges": "+2/+1", "eV": {"HSE06": 1.61, "HISS": 1.91, "TASK": 1.25, "r²SCAN": 1.13}, "against 4H-SiC": {"in the gap": ["HSE06", "HISS", "TASK", "r²SCAN"]}, "in_HSE06": {"both_charges_can_be_the_lowest": true, "mass_weighted_distortion_angstrom_root_u": 6.9, "note": "The two charges differ in their bonds, so the distortion and any relaxation energy include that rebonding, which may have a barrier.", "from the edges of 4H-SiC, eV": {"over_valence": 1.61, "under_conduction": 1.52}, "from the edges of amorphous SiO₂, eV": {"over_valence": 3.82, "under_conduction": 3.66}, "eV in a cell of twice the area": 1.53}}, {"charges": "+1/0", "eV": {"HSE06": 1.83, "HISS": 2.25, "TASK": 1.65, "r²SCAN": 1.5}, "against 4H-SiC": {"in the gap": ["HSE06", "HISS", "TASK", "r²SCAN"]}, "in_HSE06": {"both_charges_can_be_the_lowest": true, "mass_weighted_distortion_angstrom_root_u": 5.3, "note": "The two charges differ in their bonds, so the distortion and any relaxation energy include that rebonding, which may have a barrier.", "from the edges of 4H-SiC, eV": {"over_valence": 1.83, "under_conduction": 1.31}, "from the edges of amorphous SiO₂, eV": {"over_valence": 4.03, "under_conduction": 3.44}, "at the fixed atoms of charge +1": {"vertical_level_eV": 3.24, "relaxation_energy_eV": 1.41}, "at the fixed atoms of charge 0": {"vertical_level_eV": 0.63, "relaxation_energy_eV": 1.2}, "eV in a cell of twice the area": 1.76}}, {"charges": "0/−1", "eV": {"HSE06": 5.36, "HISS": 5.76, "TASK": 5.21, "r²SCAN": 4.79}, "against 4H-SiC": {"over the conduction edge": ["HSE06", "HISS", "TASK", "r²SCAN"]}, "in_HSE06": {"both_charges_can_be_the_lowest": false, "mass_weighted_distortion_angstrom_root_u": 21.7, "note": "The two charges differ in their bonds, so the distortion and any relaxation energy include that rebonding, which may have a barrier.", "from the edges of 4H-SiC, eV": {"over_valence": 5.36, "under_conduction": -2.22}, "from the edges of amorphous SiO₂, eV": {"over_valence": 7.56, "under_conduction": -0.09}, "at the fixed atoms of charge −1": {"vertical_level_eV": 1.58, "relaxation_energy_eV": 3.77}, "eV in a cell of twice the area": 5.39}}, {"charges": "0/−2", "eV": {"HSE06": 4.24, "HISS": 4.73, "TASK": 4.0, "r²SCAN": 3.71}, "against 4H-SiC": {"over the conduction edge": ["HSE06", "HISS", "TASK", "r²SCAN"]}, "in_HSE06": {"both_charges_can_be_the_lowest": true, "mass_weighted_distortion_angstrom_root_u": 21.0, "note": "The two charges differ in their bonds, so the distortion and any relaxation energy include that rebonding, which may have a barrier.", "from the edges of 4H-SiC, eV": {"over_valence": 4.24, "under_conduction": -1.11}, "from the edges of amorphous SiO₂, eV": {"over_valence": 6.45, "under_conduction": 1.02}, "eV in a cell of twice the area": 4.27}}, {"charges": "−1/−2", "eV": {"HSE06": 3.13, "HISS": 3.71, "TASK": 2.78, "r²SCAN": 2.64}, "against 4H-SiC": {"in the gap": ["HSE06", "TASK"], "over the conduction edge": ["HISS", "r²SCAN"]}, "in_HSE06": {"both_charges_can_be_the_lowest": false, "mass_weighted_distortion_angstrom_root_u": 5.5, "note": "The two charges differ in their bonds, so the distortion and any relaxation energy include that rebonding, which may have a barrier.", "from the edges of 4H-SiC, eV": {"over_valence": 3.13, "under_conduction": 0.01}, "from the edges of amorphous SiO₂, eV": {"over_valence": 5.33, "under_conduction": 2.14}, "at the fixed atoms of charge −1": {"vertical_level_eV": 4.01}, "at the fixed atoms of charge −2": {"vertical_level_eV": 1.92, "relaxation_energy_eV": 1.21}, "eV in a cell of twice the area": 3.16}}], "U = E(q+1) + E(q−1) − 2E(q), in eV, by q": {"+3": {"HSE06": -1.89, "HISS": -2.0, "TASK": -1.91, "r²SCAN": -1.66}, "+2": {"HSE06": 3.74, "HISS": 4.01, "TASK": 3.75, "r²SCAN": 3.54}, "+1": {"HSE06": 0.22, "HISS": 0.33, "TASK": 0.4, "r²SCAN": 0.37}, "0": {"HSE06": 3.53, "HISS": 3.52, "TASK": 3.56, "r²SCAN": 3.29}, "−1": {"HSE06": -2.23, "HISS": -2.06, "TASK": -2.43, "r²SCAN": -2.15}}, "to_add_to_HSE06's_formation_energies_eV": {"with Si from amorphous SiO₂ that is in equilibrium with the element O": 8.58}, "agreement_of_the_functionals": {"formation_energies_of_one_sign": "6 of 7"}, "run_times": ["r²SCAN relaxation in our DFT code (282 atoms): 48 s on 16 vCPUs (AMD EPYC).", "search of the defect's forms with the learned potential PET-MAD, 2 runs (283 atoms): 685 to 768 s each on 16 vCPUs (AMD EPYC).", "r²SCAN single point with a search for lower states in our DFT code (282 atoms): 100 s on 16 vCPUs (AMD EPYC).", "r²SCAN rough single points on the proposed forms in our DFT code, 8 runs (283 atoms): 37 to 153 s each on 16 vCPUs (AMD EPYC 9755, Intel Xeon 6975P-C).", "r²SCAN relaxation in our DFT code, 54 runs (282 to 283 atoms): 9 to 43 s each on one H100.", "relaxations with a learned potential, and not DFT, 12 runs (283 atoms): 12 to 18 s each on one shared H100.", "r²SCAN single point with a search for lower states in our DFT code, 10 runs (283 atoms): 11 to 17 s each on one H100.", "HSE06 relaxation in our DFT code (282 atoms): 221 s on 16 vCPUs (AMD EPYC).", "HSE06 single point with a search for lower states in our DFT code (282 atoms): 29 s on one H200.", "HSE06 relaxation in our DFT code, 15 runs (283 to 565 atoms): 17 to 89 s each on one H100.", "HSE06 single point with a search for lower states in our DFT code, 14 runs (283 atoms): 32 to 86 s each on one H100.", "HISS single point with a search for lower states in our DFT code, 7 runs (283 atoms): 50 to 68 s each on one H100.", "HISS single point with a search for lower states in our DFT code (282 atoms): 53 s on one H200.", "TASK single point with a search for lower states in our DFT code, 7 runs (283 atoms): 12 to 23 s each on one H100.", "TASK single point with a search for lower states in our DFT code (282 atoms): 84 s on 16 vCPUs (AMD EPYC).", "HSE06 relaxation in our DFT code (564 atoms): 32 s on one H200."]}